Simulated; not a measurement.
{"formula": "Sc2GeTe4", "space_group": "C2/m", "property": "point defect", "of": {"defect": "interstitial Sc"}, "method": {"name": "HSE06 supercell at one k-point, with the atoms held where r²SCAN+rVV10 left them after a search in PBEsol, and corrected for its size", "program": "VASP 6.6.1, with our DFT code for the band gap and the permittivities, and pydefect 0.10.1 for the correction"}, "notes": ["Charges from +3 to +1 were calculated, in a supercell of 56 atoms whose images lie 11.0 Å apart. There, at one mean-value k-point, away from Γ, VASP relaxed seven defect structures with PBEsol, and then, with r²SCAN+rVV10, the best at each charge that the defect held. A relaxation stops, often at its first step in the second functional, once it is predicted to gain under 4 meV more in the first or 8 meV in the second, and that gain is counted. One that runs out of steps may have up to 50 meV left. The size correction (after Kumagai and Oba) uses a static permittivity of 24 to 72 by axis.", "Where Sc has a partly filled d or f shell, its levels are less sure, since its structures and spins come from semilocal functionals, and a hybrid too can misplace such a shell.", "Each charge's spin was chosen at a k-point that splits degenerate levels, and in PBEsol unless another came close there, so a higher one may be the true one. Only its likeliest places were calculated, so a lower one may have been missed. Only the nearest neighbours are listed, so longer bonds may be left out.", "The remaining notes are on the crystal's structure and ground state.", "With spin–orbit coupling a gap in r²SCAN+rVV10 is usually too narrow, so it needn't be nearer the real one than the gap without."], "caution": "Some of these results are doubtful; see the notes after them.", "values": {"host_band_gap_eV": 0.8, "stable_charges": null, "transition_levels": [{"charges": "+3/+2", "above_valence_band_eV": 0.63, "below_conduction_band_eV": 0.17}, {"charges": "+2/+1", "above_valence_band_eV": null, "below_conduction_band_eV": null}, {"charges": "+1/0", "above_valence_band_eV": null, "below_conduction_band_eV": null}]}, "structure": {"cell": {"a": 15.418, "b": 4.139, "c": 7.21, "beta": 116.27}, "sites": [["Sc", "4i", 0.2596, 0, 0.2782], ["Ge", "2a", 0, 0, 0], ["Te", "4i", 0.1211, 0, 0.4554], ["Te", "4i", 0.3653, 0, 0.0242]], "relaxed_in": "r²SCAN+rVV10", "starting_structure": "a calculated one from the Alexandria database"}, "ground_state": {"method": "r²SCAN+rVV10", "program": "our DFT code", "energy_above_hull_meV_per_atom": 52, "magnetic_order": "none"}, "notes_on_the_results": {"notes": ["VASP then ran HSE06 on three of the defect's structures and on the perfect cell, with the atoms held. Those are the states that were stable in r²SCAN or might become so, with any other spin that lay lowest in PBEsol but that neither of the two could hold, and the hybrid hasn't tested any other charge. The valence-band top is the perfect cell's highest level, moved by r²SCAN's step from its k-point to the true top, and the gap of 0.8 eV is HSE06's by our DFT code. These values leave out spin–orbit coupling, which narrows the ground state's gap by 0.12 eV.", "As the Fermi level rises through the gap, the defect's charge seems to go from +3 to +2, then +1, then 0. (+3/+2) lies 0.63 eV above the valence-band top and 0.17 eV below the conduction-band bottom. (+2/+1) isn't settled: at a charge of +1, a further electron may well be held like the one before it, but this method can't show by how much. (+1/0) isn't settled: at a charge of +1, a further electron may well be held like the one before it, but this method can't show by how much. It isn't known whether the defect can turn negative.", "Counting from the valence-band top, the study from r²SCAN+rVV10's energies, in the same gap, has (+3/+2) at 0.51 eV; (+2/+1) not settled; (+1/0) not settled. Not all of that study's levels are settled.", "At a charge of +3, it has 6 Te at 2.90 to 3.02 Å and 2 Sc at 3.52 Å. At a charge of +2, with one unpaired electron and 49% of the atoms' spin on one Sc, it has 6 Te at 2.92 to 3.04 Å and 2 Sc at 3.42 Å.", "These further numbers aren't settled. By HSE06's own states, at +3, +2 and +1, (+2/+1) lies 0.25 eV inside the conduction band. The energy of so spread an electron depends on the cell. At its one k-point, the perfect crystal's lowest empty level lies 0.50 eV above the conduction-band bottom, and the electron gains up to 0.08 eV by exchange with itself.", "The remaining notes are on the crystal's structure and ground state.", "In r²SCAN+rVV10, a gap as narrow as this crystal's is often half the real one, or less."], "on_the_method": {"known_error": "This sort of defect wasn't checked systematically, but donors' levels deeper than 0.1 eV were 0.3 eV from measured ones on average, and anion vacancies' 0.5 eV."}}, "run_times": {"this_property": ["Our DFT code, r²SCAN single point, 2 runs (7 atoms): 8 s (48 k-points) and 14 s (200 k-points) on 4 vCPUs.", "Our DFT code, r²SCAN single point with band energies, 3 runs (7 atoms, 135 k-points): from 15 s (bands at 205 k-points) to 39 s (bands at 52 k-points) on 4 vCPUs, summing to 74 s.", "Our DFT code, HSE06 single point with band energies (7 atoms, 80 k-points, bands at 5 k-points): 1.9 min on 16 vCPUs (AMD EPYC).", "Our DFT code, r²SCAN single point with band energies (7 atoms, 108 k-points, bands at 4 k-points): 11 s on 4 vCPUs (AMD EPYC).", "Our DFT code, r²SCAN DFPT Γ-point phonons, permittivity and Born charges with their ground state (7 atoms, 135 k-points, 525-point k-mesh for the density and further k-points of its own for the field's response): 1.7 min on 16 vCPUs (Intel Xeon).", "pydefect, finite-size charge corrections, 14 runs: 2 to 4 s each on 4 vCPUs, summing to 35 s.", "Its runs, timed or not, include those on the perfect crystal, and the semilocal search for the defect's structures."]}}